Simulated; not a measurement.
{"formula": "Y2Si2O7", "space_group": "P2_1/m", "property": "quasiparticle band gap", "method": {"name": "G₀W₀ from r²SCAN, without phonons or spin–orbit coupling, but for the values that name the coupling", "program": "dft", "known_error": "In our tests on 11 crystals to which it gave over 7 eV, G₀W₀ from r²SCAN missed the measured band gap by 0.45 eV on average and by up to 0.9, and was too wide in all five oxides and too narrow in three of four fluorides."}, "notes": ["For the gap with spin–orbit coupling, each band edge is moved as the coupling moves it in r²SCAN.", "Excitons absorb light below this gap: by some tens of meV in a covalent semiconductor, by up to several tenths of an eV in an oxide, and by 1 to 4 eV where molecular ions or separate groups, such as NO₂⁻ or VO₄³⁻, hold them.", "The DFT code gives the quasiparticle levels, and our own scripts extrapolate them in plane waves and k-points and interpolate them onto a denser mesh of k-points."], "caution": "Some of these results are doubtful; see the notes after them.", "values": {"band_gap_eV": 7.56, "gap_type": "direct", "valence_top_at": "Γ", "conduction_bottom_at": "Γ", "least_direct_gap_eV": 7.56, "numerical_error_eV": 0.09, "quasiparticle_weight_at_valence_top": 0.79, "quasiparticle_weight_at_conduction_bottom": 0.86, "gap_between_the_same_states_in_r²SCAN_eV": 5.27, "gap_between_the_same_states_with_bare_exchange_eV": 15.0, "band_gap_with_spin_orbit_eV": 7.56, "least_direct_gap_with_spin_orbit_eV": 7.56}, "structure": {"cell": {"a": 5.061, "b": 8.052, "c": 7.369, "beta": 106.94}, "sites": [["Y", "2a", 0, 0, 0], ["Y", "2d", 0.5, 0, 0.5], ["Si", "2e", 0.0246, 0.25, 0.6057], ["Si", "2e", 0.6011, 0.25, 0.1829], ["O", "2e", 0.3154, 0.25, 0.5568], ["O", "2e", 0.758, 0.25, 0.414], ["O", "2e", 0.819, 0.25, 0.0611], ["O", "4f", 0.0361, 0.58, 0.2982], ["O", "4f", 0.4223, 0.0822, 0.1703]], "relaxed_in": "r²SCAN", "starting_structure": "a calculated one from the Materials Project"}, "ground_state": {"method": "r²SCAN", "program": "dft", "energy_above_hull_meV_per_atom": 33, "band_gap_eV": 5.27, "magnetic_order": "none"}, "notes_on_the_results": {"notes": ["Those differ slightly, which adds to the error of any difference between the runs, and can by itself fail a check.", "On 20 k-points, with the screening and the empty bands cut off at 100 eV, G₀W₀'s gap is an unconverged 7.00 eV. Extrapolating the mesh, from 12 and 20 points, changes that by 0.00 eV. Extrapolating the basis, by runs with harder PAW files and cutoffs of up to 260 eV on a coarser mesh, and by a remainder that is fitted to higher cutoffs in small cells, changes it by +0.57 eV. The numerical error is about ±0.09 eV, mostly from the basis.", "Leaving out phonons usually makes so wide a gap wider than the real one, but G₀W₀ itself can fall short here, and the two errors then partly cancel: against measured gaps with the phonons' narrowing removed, G₀W₀ from r²SCAN was 0.3 eV too narrow in MgO and 0.9 in LiF.", "Spin–orbit coupling changes r²SCAN's gap by under 0.02 eV.", "The remaining notes are on the crystal's structure and ground state.", "The crystal lies 33 meV per atom above another structure of this formula, a measured one (COD 2013549) in space group C2/m."]}, "run_times": {"this_property": ["G₀W₀@r²SCAN quasiparticle energies with their ground state, 2 runs (22 atoms, 724 bands, 100 eV screening cutoff): 11 s (2 k-points) and 42 s (12 k-points) on 4 vCPUs (AMD EPYC).", "G₀W₀@r²SCAN quasiparticle energies with their ground state (22 atoms, 20 k-points, 724 bands, 100 eV screening cutoff): 34 s on 16 vCPUs (AMD EPYC).", "G₀W₀@r²SCAN quasiparticle energies with their ground state, 2 runs (22 atoms, 2 k-points): 2.0 min (774 bands, 105 eV screening cutoff) and 13 min (1,454 bands, 165 eV screening cutoff) on 4 vCPUs (AMD EPYC).", "G₀W₀@r²SCAN quasiparticle energies with their ground state (22 atoms, 2 k-points, 2,807 bands, 260 eV screening cutoff): 9.8 min on 16 vCPUs (AMD EPYC).", "r²SCAN single point with band energies (22 atoms, 36 k-points, bands at 9 k-points): 18 s on 4 vCPUs (AMD EPYC).", "r²SCAN+SOC single point with band energies (22 atoms, 36 k-points, with a search for the band edges over many further k-points): 11 s on 16 vCPUs (AMD EPYC).", "Together these used 3.9 vCPU-hours."]}}